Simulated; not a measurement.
{"formula": "Tl2TiI4Cl2", "space_group": "C2/m", "property": "band gap", "method": {"name": "HSE06, without phonons or spin–orbit coupling, but for the values that name the coupling", "program": "dft", "known_error": "We have no test on such crystals, and in our tests on other compounds of early transition metals HSE06 was usually wider than the measured gap, mostly an edge of absorption, by 0.4 to 1.0 eV."}, "notes": ["HSE06's band edges were sought on its k-mesh, at points where the ground state's bands lie at or near their edges, and where its own levels pointed to a narrower gap. So a place that symmetry doesn't fix is usually taken from those bands, and is only rough.", "The change that spin–orbit coupling makes to the gap is from HSE06 made self-consistent with it.", "In our tests on five halides of Tl or Pb, HSE06's gap with the coupling was 0.4 to 1.0 eV narrower than the measured one.", "Coordinates of k are in the reciprocal axes of the conventional cell."], "values": {"band_gap_eV": 1.74, "gap_type": "indirect", "valence_top_at": "near k = (0.3, 0, 0.36)", "conduction_bottom_at": "Γ", "least_direct_gap_eV": 1.89, "least_direct_gap_at": "zone-boundary point k = (0, 0, 0.5)", "band_gap_with_spin_orbit_eV": 1.64, "least_direct_gap_with_spin_orbit_eV": 1.8}, "structure": {"cell": {"a": 12.33, "b": 7.927, "c": 6.187, "beta": 98.03}, "sites": [["Tl", "4i", 0.3497, 0, 0.1865], ["Ti", "2a", 0, 0, 0], ["I", "8j", 0.1111, 0.2483, 0.2612], ["Cl", "4i", 0.1366, 0, 0.7871]], "relaxed_in": "r²SCAN+rVV10", "starting_structure": "a calculated one from the Alexandria database"}, "ground_state": {"method": "r²SCAN+rVV10", "program": "dft", "energy_above_hull_meV_per_atom": 16, "band_gap_eV": 1.03, "band_gap_with_spin_orbit_eV": 0.96, "magnetic_order": "none"}, "run_times": {"this_property": ["HSE06 single point with band energies, 2 runs (9 atoms): 15 s (18 k-points, bands at 1 k-point) and 29 s (50 k-points, bands at 6 k-points) on 16 vCPUs (Intel Xeon).", "HSE06+SOC single point with band energies (9 atoms, 18 k-points, bands at 1 k-point): 69 s on 16 vCPUs (Intel Xeon).", "Together these used 30 vCPU-minutes."]}}